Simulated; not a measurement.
{"formula": "PdPt4Cu", "space_group": "P4/mmm", "property": "magnetic ordering temperature, exchange couplings and magnons", "method": {"name": "r²SCAN linear response, with a classical Monte Carlo", "program": "The DFT code and UppASD 6.0.2"}, "notes": ["The spins are turned slightly, with all the electrons free to relax, and the energy is mapped on E = −Σ J e·e over pairs of unit vectors, so a positive J favours parallel spins.", "The Curie–Weiss temperature is much rougher than an ordering temperature, and can have the wrong sign where couplings compete.", "A coupling's neighbours are the number of such pairs that an atom of its first site has, on average.", "An element's sites are numbered as they come in the structure.", "The values leave out spin–orbit coupling."], "caution": "Some of these results are doubtful; see the notes after them.", "structure": {"cell": {"a": 2.756, "c": 11.544}, "sites": [["Pd", "1a", 0, 0, 0], ["Pt", "2g", 0, 0, 0.3456], ["Pt", "2h", 0.5, 0.5, 0.1712], ["Cu", "1d", 0.5, 0.5, 0.5]], "relaxed_in": "r²SCAN", "starting_structure": "a calculated one from the Alexandria database"}, "values": {"curie_temperature_K": 168, "mean_field_temperature_K": 214, "curie_weiss_temperature_K": 207, "model_keeps_the_order": true, "magnon_bandwidth_meV": 415, "mean_spins_with_what_they_induce_μB": {"Pd": 0.4, "Pt2": 0.45}, "chief_couplings": [{"pair": "Pd–Pd", "distance_Å": 2.76, "neighbours": 4, "J_meV": 1.6}, {"pair": "Pd–Pd", "distance_Å": 3.9, "neighbours": 4, "J_meV": -0.46}, {"pair": "Pd–Pd", "distance_Å": 5.51, "neighbours": 4, "J_meV": 1.68}, {"pair": "Pt2–Pt2", "distance_Å": 2.76, "neighbours": 4, "J_meV": 3.45}, {"pair": "Pt2–Pt2", "distance_Å": 3.9, "neighbours": 4, "J_meV": 0.22}, {"pair": "Pt2–Pt2", "distance_Å": 3.95, "neighbours": 1, "J_meV": 1.11}, {"pair": "Pt2–Pt2", "distance_Å": 4.82, "neighbours": 4, "J_meV": -0.51}, {"pair": "Pt2–Pt2", "distance_Å": 5.55, "neighbours": 4, "J_meV": 0.6}, {"pair": "Pd–Pt2", "distance_Å": 2.78, "neighbours": 8, "J_meV": 6.4}, {"pair": "Pd–Pt2", "distance_Å": 4.78, "neighbours": 16, "J_meV": 0.26}, {"pair": "Pd–Pt2", "distance_Å": 14.2, "neighbours": 16, "J_meV": 0.06}]}, "ground_state": {"method": "r²SCAN", "program": "dft", "energy_above_hull_meV_per_atom": 47, "magnetic_order": "ferromagnetic", "kind_of_order_is_decided_in_this_method": false}, "notes_on_the_results": {"notes": ["In this calculation it is a metal. The moment on Pt1 (0.16 μB) counts as induced, and not as a spin. Induced moments are by Hirshfeld's partitioning.", "All of one atom's couplings add up to: Pd +66.0, Pt2 +48.8 meV. The model fades them out between 12 and 24 Å, and each sum is of the faded ones, though the chief couplings are given whole.", "In the model this order is stable against every small turn, so no spiral, canting or other order lies lower.", "Moments this small change their size as they turn, which the model leaves out, so the temperatures may be wrong by a factor of two or more.", "The magnons are from linear spin-wave theory without anisotropy, and the stiffness D of ħω = Dq² is 644 meV Å². That is an exchange stiffness A of 3.8 pJ/m. But the long waves depend too much on distant couplings for that to be given as a value. The higher magnons would be broadened by the electrons' spin flips. The model holds these small moments at a fixed size, so its magnons may be far off.", "The response is on a k-mesh of 972 points, with a smearing of 0.1 eV.", "A metal's distant couplings converge slowly. In our test on 142 metals of up to 16 atoms, by the force theorem, a k-mesh 1.5 times as fine, with the couplings faded out by 36 Å, changed the mean-field temperature by a median 1%. It changed those stiffnesses and magnon speeds that we would give as values by a median 3%, and one in ten by over 14%, and it reversed the order's stability against small turns in 9 of the metals.", "The remaining notes are on the crystal's structure and ground state.", "The magnetic order is undecided, since the lowest states are too close to rank with confidence. DFT often gives a metal weak moments that the real one lacks, so this one's may not be real.", "Spin–orbit coupling takes the ground state's largest spin moment from 0.34 to 0.09 μB."]}, "run_times": {"this_property": ["r²SCAN single point (6 atoms, 196 k-points, spin-polarised, light settings): 19 s on 4 vCPUs (Intel Xeon).", "r²SCAN single point with exchange couplings (6 atoms, 972 k-points, spin-polarised): 11 min on 4 vCPUs (Intel Xeon).", "UppASD, classical Heisenberg Monte Carlo temperature scan with the model's ground state and spin waves (3 spins and 2,986 couplings per cell, supercells of some thousands of spins): 6.4 min on 4 vCPUs (AMD EPYC).", "Together these used 71 vCPU-minutes."]}}